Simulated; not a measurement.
{"formula": "TiS2", "space_group": "R-3m", "property": "point defect", "of": {"defect": "S vacancy"}, "method": {"name": "DD-RSH-CAM supercell at one k-point, with the atoms held where r²SCAN+rVV10 left them after a search in PBEsol, and corrected for its size", "program": "VASP 6.6.1, with our DFT code for the band gap and the permittivities, and pydefect 0.10.1 for the correction", "known_error": "Seven anion vacancies' levels were 0.2 eV from measured ones on average."}, "notes": ["Charges from +2 to 0 were calculated, in a supercell of 48 atoms whose images lie 10.1 Å apart. There, at one mean-value k-point, away from Γ, VASP relaxed five defect structures with PBEsol, and then, with r²SCAN+rVV10, the best at each charge that the defect held. A relaxation stops, often at its first step in the second functional, once it is predicted to gain under 4 meV more in the first or 8 meV in the second, and that gain is counted. One that runs out of steps may have up to 50 meV left. The size correction (after Kumagai and Oba) uses a static permittivity of 6 to 130 by axis.", "A shallow level's depth isn't the hybrid's own, since the model takes its mass and permittivity from the study in r²SCAN."], "caution": "Some of these results are doubtful; see the notes after them.", "values": {"host_band_gap_eV": 0.74, "stable_charges": [2, 1, 0], "further_charges_may_be_stable": true, "transition_levels": [{"charges": "+2/+1", "above_valence_band_eV": 0.72, "below_conduction_band_eV": 0.02, "kind": "shallow donor"}, {"charges": "+1/0", "above_valence_band_eV": 0.74, "below_conduction_band_eV": 0.0, "kind": "shallow donor"}]}, "structure": {"cell": {"a": 3.41, "c": 18.91}, "sites": [["Ti", "3a", 0, 0, 0], ["S", "6c", 0, 0, 0.4076]], "relaxed_in": "r²SCAN+rVV10", "starting_structure": "a calculated one from the Materials Project"}, "ground_state": {"method": "r²SCAN+rVV10", "program": "our DFT code", "energy_above_hull_meV_per_atom": 27, "magnetic_order": "none"}, "notes_on_the_results": {"notes": ["VASP then ran DD-RSH-CAM on two of the defect's structures and on the perfect cell, with the atoms held. Those are the states that were stable in r²SCAN or might become so, and the hybrid hasn't tested any other charge. The valence-band top is the perfect cell's highest level, moved by r²SCAN's step from its k-point to the true top, and the gap of 0.7 eV is DD-RSH-CAM's by our DFT code. DD-RSH-CAM's share of exact exchange falls from 100% at short range to 7% at long range, which is the inverse of the crystal's electronic permittivity, and is half way between at 0.4 Å. Where a band edge is made of d levels whose shell isn't full, DD-RSH-CAM's gap can be far too wide: by 1 to 3 eV in the monoxides from MnO to NiO (Liu et al., 2020, J. Phys.: Condens. Matter 32, 015502). In our tests it is 0.7 eV too wide in TiO₂, whose shell is empty, and in LiCoO₂, whose cobalt has no moment, it is 6.5 eV where HSE06 gives 4.2.", "As the Fermi level rises through the gap, the defect's charge goes from +2 to +1, then 0. (+2/+1) is shallow: no deeper state of its electron was found, and a hydrogen-like model with a calculated band mass of 0.65 free-electron masses binds it by roughly 0.016 eV. (+1/0) is shallow: no deeper state of its electron was found, and a hydrogen-like model with a calculated band mass of 0.65 free-electron masses binds it by under 0.01 eV. No negative state was found to be stable in the gap.", "Counting from the valence-band top, the study from r²SCAN+rVV10's energies, in HSE06's gap of 0.7 eV, has (+2/+1) shallow, about 0.016 eV from the conduction-band bottom by a hydrogen-like model; (+1/0) shallow, under 0.01 eV from the conduction-band bottom by a hydrogen-like model.", "At a charge of +2, its 3 nearest Ti (at first 2.42 Å away) move about 0.35 Å outwards.", "In DD-RSH-CAM some of the charge is in a band at a charge of +1, so that state is left out.", "No run was made at a negative charge, since the search stops where PBEsol shows no level of the defect's own for more electrons, so such a state isn't ruled out.", "These further numbers aren't settled. A state at a charge of +1 isn't counted, since some of the charge is in a band. If it is counted, then by DD-RSH-CAM's own states, at +2 and +1, (+2/+1) lies 0.01 eV inside the conduction band. The energy of so spread an electron depends on the cell. At its one k-point, the perfect crystal's lowest empty level lies 0.16 eV above the conduction-band bottom, and the electron gains up to 0.13 eV by exchange with itself.", "The remaining notes are on the crystal's structure and ground state.", "The crystal's relaxation moved far from the starting structure.", "The crystal lies 27 meV per atom above another structure of this formula, one from the Materials Project in space group P-3m1.", "In r²SCAN+rVV10, a gap as narrow as this crystal's is often half the real one, or less."]}, "run_times": {"this_property": ["Our DFT code, r²SCAN DFPT permittivity and Born charges with their ground state (3 atoms, 722 k-points, 3,136-point k-mesh for the density and further k-points of its own for the field's response): 64 s on 4 vCPUs (AMD EPYC).", "Our DFT code, RPA@r²SCAN dielectric matrix at one q-point with its ground state (3 atoms, 16 k-points, 570 empty bands, 150 eV screening cutoff): 4 s on 4 vCPUs (AMD EPYC).", "Our DFT code, DD-RSH-CAM single point, 2 runs (3 atoms, 256 k-points): 14 to 18 s each on 16 vCPUs (AMD EPYC).", "Our DFT code, DD-RSH-CAM's screened stand-in single point with band energies (3 atoms, 256 k-points, bands at 1 k-point): 16 s on 16 vCPUs (AMD EPYC).", "Our DFT code, r²SCAN single point, 2 runs (3 atoms): 5 s (196 k-points) and 6 s (722 k-points) on 4 vCPUs (AMD EPYC).", "Our DFT code, r²SCAN single point with band energies, 3 runs (3 atoms, 432 k-points): from 5 s (bands at 8 k-points) to 7 s (bands at 214 k-points) on 4 vCPUs (AMD EPYC), summing to 17 s.", "Our DFT code, HSE06 single point with band energies (3 atoms, 256 k-points, bands at 1 k-point): 15 s on 16 vCPUs (AMD EPYC).", "Our DFT code, HSE06 single point (3 atoms, 256 k-points): 9 s on 16 vCPUs (AMD EPYC).", "Our DFT code, r²SCAN DFPT Γ-point phonons, permittivity and Born charges with their ground state (3 atoms, 722 k-points, 3,136-point k-mesh for the density and further k-points of its own for the field's response): 26 s on 16 vCPUs (AMD EPYC).", "pydefect, finite-size charge corrections, 6 runs: 2 to 4 s each on 4 vCPUs (AMD EPYC), summing to 18 s.", "Its runs, timed or not, include those on the perfect crystal, and the semilocal search for the defect's structures."]}}